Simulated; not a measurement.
{"formula": "MoSe2", "space_group": "P-6m2", "property": "refractive index and optical absorption", "method": {"name": "r²SCAN+rVV10 by independent particles, moved to HSE06's gap, without excitons, local fields, phonons or spin–orbit coupling", "program": "dft", "known_error": "In our tests on 54 crystals with direct gaps over 1.2 eV, it missed the refractive index measured below the gap by 3% on average, while Abbe numbers were about a quarter too high, and absorption near the edge was often only half the measured."}, "notes": ["Local fields would lower the index and the absorption most for light polarised perpendicular to its layers. In our tests on four layered semiconductors, that index less the one within the layers was 0.2 to 0.6 too high, so a large birefringence may be half the real one, and a small one many times too small or of the wrong sign.", "The onsets share the error of HSE06's gap. In our tests on 150 semiconductors to which it gave 1 to 4 eV, HSE06 missed the measured gap by 0.3 eV on average, and was up to about 1 eV too narrow in ionic ones.", "The remaining notes are on the crystal's structure and ground state.", "The gap in r²SCAN+rVV10 is typically 20 to 30% too narrow, by our tests."], "caution": "Some of these results are doubtful; see the notes after them.", "structure": {"cell": {"a": 3.302, "c": 7.165}, "sites": [["Mo", "1a", 0, 0, 0], ["Se", "2h", "1/3", "2/3", 0.2314]], "relaxed_in": "r²SCAN+rVV10", "starting_structure": "a calculated one from the Alexandria database"}, "values": {"refractive_index_at_long_wavelengths": 3.4, "electronic_permittivity": 11.5, "refractive_index_at_589_nm": 4.08, "refractive_index_at_589_nm_by_polarisation": {"across c": 4.52, "along c": 3.06}, "birefringence_at_long_wavelengths": 0.824, "birefringence_at_589_nm": 1.46, "abbe_number": null, "onset_of_direct_absorption_at_1_per_μm_eV": 1.9, "onset_above_band_gap_eV": 0.1, "onset_of_direct_absorption_at_10_per_μm_eV": 1.95, "direct_absorption_at_589_nm_per_μm": 13, "efficiency_of_an_ideal_solar_cell_0.5_μm_thick_by_direct_absorption_percent": 23.5}, "measured": ["Measured on MoSe2 (2H, P63/mmc): electronic permittivity 17.1 (in the basal plane, infrared reflectivity).", "Measured on MoSe2 (2H, P63/mmc): refractive index 4.83 (at 750 nm, Kramers-Kronig reflectivity).", "Measured on MoSe2 (2H, P63/mmc): refractive index 4.22 (single crystal, in the basal plane, 77 K, long-wavelength limit, n-type).", "Measured on MoSe2 (2H, P63/mmc): refractive index 3.26 (at 400 nm, Kramers-Kronig reflectivity).", "Measured on MoSe2 (2H, P63/mmc): refractive index 4.8 (at 630 nm, Kramers-Kronig reflectivity).", "Measured on MoSe2 (layered, uniaxial, P63/mmc): refractive index 4.21 (at 1550 nm, in the basal plane, spectroscopic ellipsometry).", "Measured on MoSe2 (2H, P63/mmc): refractive index 4.93 (at 590 nm, Kramers-Kronig reflectivity).", "Measured on MoSe2 (P63/mmc): refractive index 4.22.", "Measured on MoSe2 (layered, uniaxial, P63/mmc): size of the birefringence 1.44 (at 1550 nm, optically negative, spectroscopic ellipsometry)."], "ground_state": {"method": "r²SCAN+rVV10", "program": "dft", "energy_above_hull_meV_per_atom": 26, "magnetic_order": "none"}, "notes_on_the_results": {"notes": ["Every transition is moved up by 0.34 eV, which makes the least direct gap 1.90 eV, as in HSE06. The band gap in HSE06 is 1.80 eV, and without phonons nothing is absorbed between the two.", "The transition across r²SCAN+rVV10's least direct gap, at H, is allowed: its Kane energy 2|p|²/m is 2.12 eV, as a mean over polarisations (3.2 across c and 0.00 along c).", "Some polarisation reaches 1 per μm at 1.90 eV, and at 2.58 eV all of them do, a spread of 0.69 eV. By axis, it is first reached at 1.90 eV across c and 2.58 eV along c.", "Up to 9 eV, the mean ε₂, smoothed, has peaks of 16 at 2.9 eV, 17 at 3.4 eV and 13 at 5.3 eV.", "Light of 589 nm lies above the direct gap, so the index there is the real part of a complex one, which we haven't tested and which can change fast with the wavelength. The mean index rises by 0.1310 from 656 to 486 nm, for an Abbe number of 23.5, which doesn't count, since the crystal absorbs at or near those wavelengths.", "Sunlight (AM1.5G) offers 19.6 mA/cm² above the band gap of 1.80 eV, of which a film 500 nm thick on a mirror, with no reflection at its front, absorbs 17.0 by direct transitions. With only the radiative loss of a perfect absorber with that gap, a film's efficiency would be 23.5%.", "The remaining notes are on the crystal's structure and ground state.", "The crystal lies 26 meV per atom above another structure of this formula, one from the Materials Project in space group R3m.", "Another structure of this formula, one from the Materials Project in space group P6_3/mmc, lies 20 meV per atom below the crystal."]}, "run_times": {"this_property": ["HSE06 single point with band energies (3 atoms, 256 k-points, bands at 3 k-points): 13 s on 16 vCPUs (AMD EPYC).", "r²SCAN+rVV10 single point with independent-particle optics, 2 runs (3 atoms, 324 k-points): 6 s (1 k-point for the optics, 11 empty bands) and 40 s (19 empty bands) on 4 vCPUs (AMD EPYC).", "Together these used 6.5 vCPU-minutes."]}}